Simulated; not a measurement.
{"formula": "CsLiHfF6", "space_group": "P-31c", "property": "band gap", "method": {"name": "HSE06, without phonons or spin–orbit coupling, but for the values that name the coupling", "program": "dft"}, "notes": ["The change that spin–orbit coupling makes to the gap is from HSE06 made self-consistent with it."], "structure": {"cell": {"a": 5.429, "c": 13.047}, "sites": [["Cs", "2b", 0, 0, 0], ["Li", "2c", "1/3", "2/3", 0.25], ["Hf", "2d", "2/3", "1/3", 0.25], ["F", "12i", 0.0061, 0.3936, 0.6628]], "relaxed_in": "r²SCAN", "starting_structure": "a calculated one from the Alexandria database"}, "values": {"band_gap_eV": 9.12, "gap_type": "direct", "valence_top_at": "Γ", "conduction_bottom_at": "Γ", "least_direct_gap_eV": 9.12, "band_gap_with_spin_orbit_eV": 9.07, "least_direct_gap_with_spin_orbit_eV": 9.07}, "ground_state": {"method": "r²SCAN", "program": "dft", "energy_above_hull_meV_per_atom": 33, "band_gap_eV": 7.92, "band_gap_with_spin_orbit_eV": 7.89, "magnetic_order": "none"}, "notes_on_the_results": {"on_the_method": {"known_error": "In our tests on 19 halides to which it gave over 6 eV, HSE06 was 2 eV narrower than the measured gap on average."}}, "run_times": {"this_property": ["HSE06 single point with band energies (18 atoms, 32 k-points, bands at 1 k-point): 26 s on 16 vCPUs (Intel Xeon).", "HSE06 single point (18 atoms, 12 k-points): 9 s on 16 vCPUs (Intel Xeon).", "HSE06+SOC single point (18 atoms, 12 k-points): 67 s on 16 vCPUs (Intel Xeon).", "Together these used 27 vCPU-minutes."]}}